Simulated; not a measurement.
{"formula": "K3La3ZrS8", "space_group": "R-3m", "property": "Bader charges", "method": {"name": "r²SCAN+rVV10, with Bader's analysis of the density", "program": "our DFT code", "known_error": "In our tests on over 100 crystals, our DFT code's and VASP's mean charges of an element differed by 0.01 e in the median, and by about 0.3 e at most, in perchlorates, where our DFT code's match a calculation with all the electrons."}, "notes": ["Sites are numbered by element in the order of the structure's list, and are given only where an element's atoms differ by 0.05 e or more.", "A Bader charge is not an oxidation state: in a salt it's usually smaller, and in an alloy it also counts how the atoms share the space.", "Our own script averages the atoms' charges, and gives any maximum of the density on a bond between two like atoms of a non-metal or metalloid to those atoms.", "The remaining notes are on the crystal's structure and ground state.", "The gap in r²SCAN+rVV10 is typically 20 to 30% too narrow, by our tests."], "structure": {"cell": {"a": 8.303, "c": 22.014}, "sites": [["K", "9d", 0.5, 0, 0.5], ["La", "9e", 0.5, 0, 0], ["Zr", "3a", 0, 0, 0], ["S", "6c", 0, 0, 0.262], ["S", "18h", 0.1514, 0.8486, 0.0656]], "relaxed_in": "r²SCAN+rVV10", "starting_structure": "a calculated one from the Alexandria database"}, "values": {"mean_charges_e": {"K": 0.82, "La": 1.92, "Zr": 2.23, "S": -1.31}, "charges_of_unlike_sites_e": {"S1": -1.34, "S2": -1.29}, "mean_basin_volumes_Å3": {"K": 21.6, "La": 21.5, "Zr": 12.9, "S": 35.0}}, "ground_state": {"method": "r²SCAN+rVV10", "program": "our DFT code", "energy_above_hull_meV_per_atom": 34, "magnetic_order": "none"}, "notes_on_the_results": {"notes": ["The basins leave out 4% of the cell, where the density is under 0.001 electrons per bohr³."]}, "run_times": {"this_property": ["Our DFT code, r²SCAN+rVV10 single point with Bader charges (15 atoms, 108 k-points): 67 s on 4 vCPUs (Intel Xeon)."]}}